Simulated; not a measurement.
{"formula": "ZnC2O4·2H2O", "space_group": "C2/c", "property": "lattice thermal conductivity", "of": {"temperature_K": 600}, "method": {"name": "the phonons' Boltzmann equation with three-phonon, four-phonon and isotope scattering, and wave-like tunnelling between branches, on forces from r²SCAN+rVV10", "program": "The DFT code, phono3py 4.13 and FourPhonon 1.3, with our own scripts for the force constants", "known_error": "In our tests near 300 K, some in PBEsol, crystals that were too anharmonic for this method or had imaginary modes came out at 0.3 to 4 times the measured value."}, "notes": ["An element's sites are numbered in the order in which the structure lists them.", "Wavevectors q are in the reciprocal axes of the conventional cell.", "The remaining notes are on the crystal's structure and ground state.", "The gap in r²SCAN+rVV10 is typically 20 to 30% too narrow, by our tests."], "caution": "Some of these results are doubtful; see the notes after them.", "structure": {"cell": {"a": 11.032, "b": 5.413, "c": 9.4, "beta": 124.39}, "sites": [["Zn", "4e", 0, 0.0595, 0.25], ["H", "8f", 0.1687, 0.1533, 0.1446], ["H", "8f", 0.2309, 0.378, 0.6525], ["C", "8f", 0.0511, 0.4388, 0.8502], ["O", "8f", 0.0886, 0.2325, 0.9233], ["O", "8f", 0.0884, 0.3548, 0.4242], ["O", "8f", 0.1854, 0.052, 0.2404]], "relaxed_in": "r²SCAN+rVV10", "starting_structure": "a measured one from the Crystallography Open Database"}, "values": {"conductivity_W_per_m_K": null}, "ground_state": {"method": "r²SCAN+rVV10", "program": "dft", "energy_above_hull_meV_per_atom": 36, "magnetic_order": "none"}, "notes_on_the_results": {"notes": ["The conductivity isn't settled, since the calculation gives its phonons a mean width of 29.3% of their frequencies, counting none as over 100%, which is too wide for the method, whose limit is 8%. That width may be the method's error, since the crystal has stiff bonds, with phonons up to 3571 cm⁻¹, and where such bonds swing, as in a molecular ion, this method can overstate four-phonon scattering. Without four-phonon scattering, whose calculated rates are unsure once they are so high, the mean width would be 6.5%. The fitted force constants give no imaginary phonon.", "Much of the heat would pass by tunnelling between modes, which this method overestimates in a crystal of weakly bound layers, chains or molecules. The solution itself came to 2.36 W/(m K), as a mean over directions. That and the figures below may be far off, and count as no values. In our tests, crystals that were too anharmonic mostly came out at 0.4 to 0.9 times their measured conductivities, but CuI at 4 times. The force constants were fitted to the forces in 70 randomly displaced supercells, with Born charges found by perturbation theory with r²SCAN.", "By direction, the solution came to 0.90 W/(m K) along a, 2.96 along b and 2.35 along c, and its principal values are 0.89, 2.96 and 3.24. The lowest lies 4° from a. The lowest isn't settled, since much of it is tunnelling between modes, which this method overestimates across weakly bound layers or chains. The middle principal value, 2.96, may be too high, since 64% of it is tunnelling between modes, which this method overestimates across weakly bound chains or molecules.", "The heat capacity is 3.35 MJ/(m³ K). In displacements as large as classical thermal motion's, the cubic forces are 21% of the harmonic ones. The strongest bonds set that figure, which says little of a loosely held atom. Over all the modes, most of which carry little heat, the phonons' widths are on average 29.3% of their frequencies, and would be 6.5% without four-phonon scattering. Four-phonon collisions make 48% of the scattering of those that carry the heat.", "Half of the heat is carried by phonons below 72 cm⁻¹, and nine tenths below 169, in a spectrum that reaches 3571 and whose widest gap runs from 1745 to 3443. Half is carried by free paths of over 3.3 nm, in modes that hold 1.1% of the heat capacity. Half is carried by phonons that are faster than 2.9 km/s, and half by those that live longer than 0.82 ps. These medians follow whichever modes still carry the heat, so more scattering can raise them.", "By frequency, in steps of 25 cm⁻¹ from zero, the shares of the heat are 13, 17, 25, 22, 1, 11, 2, 3, 1 and 1%, with 4% above 250. By branch, counted from the lowest at each wavevector, the first 6 carry 14, 20, 21, 11, 6 and 6%, and the other 72 together 22%.", "These are the 8 modes with the largest shares of the heat on this mesh of 210 wavevectors, each with its number of equivalent wavevectors, its frequency, speed and lifetime, and their joint share: branch 3 at q = (0, 1/7, 0), ×2, 69 cm⁻¹, 7.5 km/s, 1.4 ps, 3.5%; branch 3 at q = (1/3, 1/7, −1/5), ×4, 71 cm⁻¹, 7.0 km/s, 0.82 ps, 3.4%; branch 2 at q = (0, 0, 1/5), ×2, 19 cm⁻¹, 2.2 km/s, 13 ps, 2.8%; branch 3 at q = (1/3, 1/7, 0), ×4, 73 cm⁻¹, 5.9 km/s, 0.86 ps, 2.4%; branch 2 at q = (0, 1/7, 1/5), ×4, 48 cm⁻¹, 4.2 km/s, 1.6 ps, 2.3%; branch 2 at q = (0, 1/7, 0), ×2, 15 cm⁻¹, 1.9 km/s, 11 ps, 1.8%; branch 2 at q = (1/3, 1/7, 0), ×4, 50 cm⁻¹, 4.1 km/s, 1.4 ps, 1.8%; branch 1 at q = (0, 1/7, 1/5), ×4, 23 cm⁻¹, 2.0 km/s, 5.6 ps, 1.7%. The modes nearest Γ also stand for the longer waves that the mesh misses, so their shares, and those of the lowest frequencies, depend on the mesh. The four-phonon rates are sampled at random, so the lifetime and share of a mode that is scattered mostly that way can be far off.", "It would be 34% higher without four-phonon scattering, the same with one isotope of each element, and the same by relaxation times. Tunnelling between modes gives 72% of it, or 1.7 W/(m K), which is left out of the shares of the heat above. Our own correction for the longest sound waves, which phono3py's mesh samples poorly, gives 4% of the conductivity. In grains of 100 nm, whose walls scatter every phonon, it is 2.33 W/(m K), or 99% as much. That includes 1.7 W/(m K) of tunnelling, which was calculated again with the walls' scattering added to the modes' widths. Of the heat in those grains, tunnelling aside, half is carried below 73 cm⁻¹ and nine tenths below 173, and the lowest three branches carry 53%. Tunnelling isn't calculated again for the mean values without four-phonon scattering and with one isotope of each element, but is held at 1.7 W/(m K).", "By the fitted force constants, the lowest optical mode at Γ is 64 cm⁻¹, moving the atoms mostly along b, with 46% of its kinetic energy on Zn, 38% on O (19% on O2 and 18% on O1) and 15% on C; and the lowest mode of the waves that double the cell, at q = (0, 0, 1/2), is 41 cm⁻¹, moving the atoms mostly along b, with 45% of its kinetic energy on O (17% on O2 and 17% on O1), 41% on Zn and 13% on C. A mode can be low because its atoms are heavy, so these shares needn't show which atom is held most loosely.", "At 600 K its phonons are strongly damped. Heat then also shifts their frequencies, which is left out, and can change the value by a third or more. The widths and the four-phonon share may be too high, and the conductivity too low, since the crystal has stiff bonds, with phonons up to 3571 cm⁻¹, and where such bonds swing, as in a molecular ion, this method can overstate four-phonon scattering. Hydrogen's zero-point motion is large, and its effect on the force constants is left out. In our test, r²SCAN gave LiH 1.5 times its measured conductivity, and NaH 3 times a pressed pellet's.", "A separate calculation of its harmonic spectrum, by frozen waves, found no imaginary mode at its own wavevectors.", "The remaining notes are on the crystal's structure and ground state.", "Its volume ends 7% smaller and its cell's a ends 6% shorter than in the measured structure from which it began. The calculation leaves out thermal and zero-point expansion."]}, "run_times": {"this_property": ["Drawing of randomly displaced supercells: 3 s on 4 vCPUs (AMD EPYC).", "r²SCAN+rVV10 single point, 74 runs: from 5 s (78 atoms, 2×2×2 k-mesh) to 21 s (130 atoms, 2×2×2 k-mesh) on 16 vCPUs (AMD EPYC), summing to 12 min.", "r²SCAN DFPT permittivity and Born charges with their ground state (26 atoms, 48 k-points, further k-points of its own for the field's response): 16 s on 16 vCPUs (AMD EPYC).", "phono3py and FourPhonon, phonon Boltzmann transport with three-phonon scattering and randomly sampled four-phonon processes, after a fit of force constants to given forces (26 atoms, 210 three-phonon q-points): 7.3 min on 16 vCPUs (AMD EPYC).", "Together these used 5.3 vCPU-hours."]}}